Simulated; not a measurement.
{"formula": "NaPuW2O8", "space_group": "I-4", "property": "relaxed structure and formation energy", "method": {"name": "r²SCAN", "program": "dft", "known_error": "On compounds of Pa to Cm in our tests, with or without rVV10, it missed over 50 measured formation enthalpies by 0.07 to 0.08 eV per atom and 147 volumes by 2.2% on average."}, "notes": ["A learned potential took the relaxation's first steps, and DFT finished it. No distortion of lower symmetry was looked for, except any that an order of spins or orbitals brings, so the crystal may be unstable against one.", "The values with spin–orbit coupling rest on a further run, with no atom moved and the spins started along c. All the others leave it out. With Pa to Cm we haven't tested the coupling's effect on the formation energy against measurement, and it can differ much between functionals and between programs.", "The hull is built from a list of measured and predicted phases of these elements, in the same method. Most of those were relaxed by a learned potential and then loosely by DFT, which in a few left the potential's cell as it was.", "In our tests the cohesive energies of 22 transition metals missed by 0.4 eV per atom on average, and a compound carries its elements' errors in proportion.", "In our tests the cohesive energies of Th to Cm missed by up to 1 eV per atom.", "The density takes Pu's mass number as 244.", "A label such as W1 counts that element's sites, in the structure's order.", "The formation energy is relative to bcc Na, distorted δ-Pu (not its usual form, antiferromagnetic in r²SCAN, unlike the real metal), bcc W and O₂ molecules.", "Our list of phases has no other structure of this formula, so none was compared.", "A partly filled 5f shell has several states in r²SCAN, and a calculation can end in one that is up to 0.1 eV per atom above the lowest, with another gap and another ranking of the magnetic orders.", "The moments on plutonium are the spins alone, without the orbital moment, which opposes the spin and is usually as large or larger. The real moments on plutonium, and their order, may be quite different, or they may vanish. With five 5f electrons plutonium's real moment is about 1 μB at most, and with six it is zero, so a larger spin here doesn't mean a larger real moment.", "Plutonium has no stable isotope, so this crystal is radioactive.", "With spin–orbit coupling a gap in r²SCAN is usually too narrow, so it needn't be nearer the real one than the gap without.", "r²SCAN can choose the wrong magnetic order, or give one to a crystal that really has none."], "caution": "Some of these results are doubtful; see the notes after them.", "structure": {"cell": {"a": 5.297, "c": 11.384}, "sites": [["Na", "2a", 0, 0, 0], ["Pu", "2c", 0, 0.5, 0.25], ["W", "2b", 0, 0, 0.5], ["W", "2d", 0, 0.5, 0.75], ["O", "8g", 0.1477, 0.2369, 0.4115], ["O", "8g", 0.1571, 0.7384, 0.8342]], "relaxed_in": "r²SCAN", "before_relaxation": {"source": "a calculated one from the Open Quantum Materials Database", "space_group": "I-4", "cell": {"a": 5.276, "c": 11.332}, "sites": [["Na", "2a", 0, 0, 0], ["Pu", "2c", 0, 0.5, 0.25], ["W", "2b", 0, 0, 0.5], ["W", "2d", 0, 0.5, 0.75], ["O", "8g", 0.1549, 0.2383, 0.4111], ["O", "8g", 0.1595, 0.7406, 0.836]]}}, "values": {"formation_energy_eV_per_atom": -2.657, "energy_above_hull_meV_per_atom": 0, "cohesive_energy_eV_per_atom": 6.24, "band_gap_eV": 0.85, "gap_is_direct": true, "least_direct_gap_eV": 0.85, "density_g_per_cm3": 7.93, "volume_Å3_per_atom": 13.31, "magnetic_order": "ferromagnetic", "kind_of_order_is_decided_in_this_method": false, "net_moment_μB_per_formula_unit": 5.0, "formation_energy_with_spin_orbit_eV_per_atom": -2.641, "band_gap_with_spin_orbit_eV": 0.69, "dimensions_of_bonding": 3, "is_polar": false, "nearest_neighbours_Å": {"W–O": 1.79, "Pu–O": 2.44, "Na–O": 2.49}, "neighbours": {"Na": "8 O (4 at 2.49 and 4 at 2.54 Å) [NaO₈ triangular dodecahedron]", "Pu": "8 O (4 at 2.44 and 4 at 2.48 Å) [PuO₈ triangular dodecahedron]", "W1": "4 O at 1.79 Å [WO₄ tetrahedron]", "W2": "4 O at 1.79 Å [WO₄ tetrahedron, angles 107 to 115°]", "O1": "1 W at 1.79 Å, 1 Pu at 2.44 Å and 1 Na at 2.54 Å", "O2": "1 W at 1.79 Å, 1 Pu at 2.48 Å and 1 Na at 2.49 Å"}, "shortest_distances_of_other_pairs_Å": {"Na–W": 3.75, "Pu–W": 3.75, "Na–Pu": 3.89, "W–W": 3.89}, "lowest_mixture_of_other_formulas": [{"formula": "NaW2O6", "space_group": "I4/mmm", "share_of_atoms": 0.75, "formation_energy_eV_per_atom": -2.339, "structure_is_from": "the Materials Project"}, {"formula": "PuO2", "space_group": "Fm-3m", "share_of_atoms": 0.25, "formation_energy_eV_per_atom": -3.581, "structure_is_from": "the Materials Project"}], "energy_above_that_mixture_meV_per_atom": -8}, "notes_on_the_results": {"notes": ["Through its 8 O, Na shares edges with 4 Pu, and corners with 8 W. Through its 8 O, Pu shares edges with 4 Na, and corners with 8 W. Through its 4 O, each W shares corners with 4 Na and 4 Pu.", "The magnetic order is undecided, since the lowest states are too close to rank with confidence.", "A distortion to a lower symmetry strains the crystal by up to 0.3% and shifts atoms by up to 0.02 Å, which is averaged out in the structure that is given. Before that averaging, Pu has 8 O at 2.41 to 2.48 Å.", "The band gap is direct, at a point near k = (0.05, 0.38, 0). Both edges of the gap belong to the majority spin. r²SCAN puts the filled 5f levels of plutonium too high and the empty ones too low, so the real gap may be much wider than r²SCAN's, as it was by 1.5 to 2 eV in our tests of three dioxides. Here k is in the reciprocal axes of the conventional cell.", "A run with spin–orbit coupling can settle in several states, so it was started both afresh and from the saved density of a run without the coupling. The start from the density gives the values with the coupling, since it ended 150 meV per Pu atom below the fresh start, which had a gap of 0.07 eV. These starts can't rule out a still lower state. Each run that read the density was on the DFT code, and its time includes a repeat of the run that saved it."]}, "run_times": {"relaxation_and_ground_state": ["The learned potential PET-OMat, first guess at the structure, which DFT may not use (12 atoms): 8 s on 4 vCPUs (AMD EPYC).", "r²SCAN single point, 15 runs (12 atoms, spin-polarised): from 29 s to 2.1 min (both of those: 128 k-points, light settings) on 4 vCPUs (Intel Xeon), summing to 17 min.", "r²SCAN single point, 16 runs (spin-polarised): from 28 s (12 atoms, 432 k-points, light settings) to 4.0 min (24 atoms, 128 k-points) on 16 vCPUs, summing to 19 min.", "r²SCAN relaxation, 3 runs (spin-polarised): from 86 s (12 atoms, 245 k-points, 6 steps) to 5.5 min (24 atoms, 60 k-points, 8 steps) on 16 vCPUs, summing to 9.6 min.", "r²SCAN single point with band energies, 2 runs (12 atoms, 245 k-points, spin-polarised): 36 s (bands at 31 k-points) and 90 s (bands at 237 k-points) on 16 vCPUs.", "r²SCAN single point with band energies (12 atoms, 75 k-points, bands at 21 k-points, spin-polarised): 76 s on 4 vCPUs (Intel Xeon).", "r²SCAN+SOC single point with band energies, 2 runs (12 atoms, 75 k-points): 83 s (bands at 21 k-points) and 4.5 min (with a search for the band edges over many further k-points) on 16 vCPUs (Intel Xeon).", "r²SCAN+SOC single point with band energies, 2 runs (12 atoms, 75 k-points): 8.8 min (bands at 21 k-points) and 19 min (with a search for the band edges over many further k-points) on 4 vCPUs (Intel Xeon).", "Together these used 13 vCPU-hours."]}}